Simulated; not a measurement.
{"formula": "Al2SbAs", "space_group": "P-4m2", "property": "point defect", "of": {"defect": "O on As's site"}, "method": {"name": "r²SCAN+rVV10 supercell at one k-point, searched from several starting structures in PBEsol, corrected for its size, and set against HSE06's band edges, with the energies of the states that are stable or nearly so from a larger supercell of 96 atoms", "program": "VASP 6.6.1, with our DFT code for the band edges and the permittivity, and pydefect 0.10.1 for the correction", "known_error": "Twenty donors' levels were 0.15 eV from measured ones on average, but the seven deeper than 0.1 eV were 0.4 off and the worst 1.4; formation energies were 0.5 eV off for Schottky and Frenkel pairs, nearly all in halides, and a like calculation of neutral oxygen vacancies was 0.8 eV off; those tests had no larger supercell."}, "notes": ["Charges from +1 to −1 were calculated, in a supercell of 48 atoms whose images lie 11.1 Å apart. There, at one mean-value k-point, away from Γ, VASP relaxed ten defect structures with PBEsol, and then, with r²SCAN+rVV10, the best at each charge that the defect held. A relaxation stops, often at its first step in the second functional, once it is predicted to gain under 4 meV more in the first or 8 meV in the second, and that gain is counted. One that runs out of steps may have up to 50 meV left. The size correction (after Kumagai and Oba) uses a static permittivity of 11.0 to 11.2 by axis.", "O₂ is taken as no richer than at 1000 K and 1 bar, and all else is at 0 K.", "Only the nearest neighbours are listed, so longer bonds may be left out.", "The remaining notes are on the crystal's structure and ground state.", "Without spin–orbit coupling, a narrow gap in r²SCAN+rVV10 of a compound of Sb, Te, Hg or Tl can be too wide as well as too narrow.", "With spin–orbit coupling a gap in r²SCAN+rVV10 is usually too narrow, so it needn't be nearer the real one than the gap without."], "caution": "Some of these results are doubtful; see the notes after them.", "structure": {"cell": {"a": 4.177, "c": 5.92}, "sites": [["Al", "2g", 0, 0.5, 0.2692], ["Sb", "1a", 0, 0, 0], ["As", "1c", 0.5, 0.5, 0.5]], "relaxed_in": "r²SCAN+rVV10", "starting_structure": "an ordered model of a disordered alloy, made by putting other elements into a structure from the Materials Project or the Crystallography Open Database and relaxing it with the learned potential PET-OMat"}, "values": {"host_band_gap_eV": 1.33, "stable_charges": [1, -1], "further_charges_may_be_stable": true, "transition_levels": [{"charges": "+1/-1", "above_valence_band_eV": 0.69, "below_conduction_band_eV": 0.64}], "formation_energy_with_fermi_level_at_valence_band_top_eV": {"+1": 2.46, "0": 3.24, "-1": 3.84}, "formation_energy_with_fermi_level_in_mid_gap_eV": 3.13, "growth_for_these_energies": {"favours_the_defect": "most", "chemical_potentials_from_elements_at_0_K_eV": {"O": -5.62, "As": -1.22}, "in_equilibrium_with": ["the phases into which the crystal would decompose, in its place", "elemental Al", "solid AlSb from the Materials Project", "solid Al₂O₃ from the Materials Project"]}, "capture_of_a_carrier": {"charge_before": 0, "captures": "electron", "zero_phonon_line_eV": 0.73, "relaxation_energy_eV": 0.66, "mean_phonon_energy_meV": 17, "huang_rhys_factor": 38.8, "classical_barrier_to_nonradiative_capture_eV": 0.0, "emission_peak_if_radiative_eV": null, "emission_width_at_300_K_eV": null}}, "ground_state": {"method": "r²SCAN+rVV10", "program": "our DFT code", "energy_above_hull_meV_per_atom": 37, "magnetic_order": "none"}, "repeats": [{"of": "the study of a defect", "report": ["Where the record gives no value, any figure that this repeat has for it isn't a value either.", "With r²SCAN+rVV10, our DFT code recomputed the charge states that are stable or nearly so, on VASP's structures, with its own PAW files and elemental energies. The conditions of growth, the permittivity and HSE06's shift of the band edges weren't recomputed. Our DFT code's orbitals weren't examined, so VASP's runs decide which states count, and which of them move with a band edge. The larger supercell wasn't repeated, so our DFT code's energies are the first one's, with the changes that VASP found in the larger. VASP's values are in brackets. Counting from the valence-band top, it has (+1/−1) at 0.70 eV (0.69 eV). The defect's formation energy in mid-gap is 3.21 eV (3.13 eV), and its emission peaks at 0.06 eV (0.07 eV). The band is 0.44 eV wide (0.44 eV) at 300 K, but that keeps the phonons' energy from VASP's forces. The light is that of the transition that was picked from VASP's levels, and its relaxation is 0.65 eV (0.66 eV).", "The repeat doesn't remove any doubt that the notes give."], "run_times": {"this_calculation": ["Our DFT code, r²SCAN+rVV10 single point, 5 runs (48 atoms, 1 k-point): from 19 s to 41 s (spin-polarised) on 4 vCPUs (AMD EPYC), summing to 2.0 min.", "pydefect, finite-size charge corrections, 3 runs: 1 to 2 s each on 4 vCPUs (AMD EPYC), summing to 5 s.", "Our DFT code, r²SCAN+rVV10 single point with band energies, 2 runs (4 atoms, 245 k-points): 6 s (bands at 4 k-points) and 8 s (bands at 26 k-points) on 4 vCPUs (AMD EPYC).", "Together these used 9.5 vCPU-minutes."]}}], "notes_on_the_results": {"notes": ["Aligned by the mean electrostatic potential, HSE06's valence-band top lies 0.22 eV below r²SCAN+rVV10's, and its conduction-band bottom 0.09 eV above r²SCAN+rVV10's, whose gap is 1.02 eV with the supercell's settings. These values leave out spin–orbit coupling, which narrows the ground state's gap by 0.17 eV. Unless it is said below, a deep level stays put while those edges move, so its depth changes by that edge's shift.", "With r²SCAN+rVV10, VASP also relaxed the states that are stable or nearly so in a larger supercell, of 96 atoms whose images lie 14.5 Å apart, and corrected them likewise. That changed their energies by +0.10 eV at +1, +0.07 eV at 0 and −0.05 eV at −1. The results include those changes, while the structures, the relaxation that follows a capture and any other state's energy are the first cell's. Counting from the valence-band top, the first cell alone gave (+1/−1) at 0.76 eV.", "The level (+1/−1) takes more than one electron at once, but there the charge 0 lies 0.09 eV higher, so near that a negative U isn't shown.", "At a charge of +1, it has 3 Al at 1.91 to 1.95 Å, where As had 4 Al at 2.50 Å, and lies 0.6 Å off the site, and one Al atom has moved 0.8 Å away from the defect's site. At a charge of −1, it has 3 Al at 1.84 to 1.97 Å, where As had 4 Al at 2.50 Å, and lies 0.9 Å off the site, and one Al atom has moved 1.0 Å towards the defect's site.", "These energies put the crystal 37 meV per atom above its competing phases of other formulas, so it is taken as level with them, which narrows the chemical potentials' range or fixes them.", "At a charge of 0 the defect can capture an electron from the conduction-band bottom, which frees 0.73 eV. The atoms then move, by 6.2 amu^½ Å in mass-weighted distance, and give 0.66 eV to phonons, so the emission peaks at 0.07 eV. Of that relaxation, 0.04 eV is the correction for the cell's size, mostly for the ions' polarisation beyond it. The motion and its forces are only those within the cell. By the forces that set off that motion, the phonons' mean energy is 17 meV, and so the Huang–Rhys factor is 39. That makes the band 0.25 eV wide at half its height in the cold, and 0.44 eV at 300 K. The two states' parabolas cross 0.00 eV up, which is the classical barrier to capture without light. Any error in HSE06's gap passes into these energies. This capture is at the level (0/−1), 0.60 eV above the valence-band top and 0.73 eV below the conduction-band bottom. That isn't among the levels above, since the state at a charge of 0 misses being stable by 0.09 eV where it comes nearest. In that state, with one unpaired electron and 35% of the atoms' spin on one Al, it has 3 Al at 1.88 to 1.93 Å, where As had 4 Al at 2.50 Å, and lies 0.7 Å off the site. Stiff modes rule the phonons' mean energy, so the Huang–Rhys factor is a lower bound. By these energies so much of what the capture frees goes to phonons that it would hardly give light, so its peak and width are only for information. In our tests in GaN, this method's emission peaks were 0.15 to 0.9 eV too low."]}, "run_times": {"this_property": ["Our DFT code, r²SCAN single point, 2 runs (4 atoms): 5 s (96 k-points) and 9 s (392 k-points) on 4 vCPUs (AMD EPYC).", "Our DFT code, r²SCAN single point with band energies, 3 runs (4 atoms): from 5 s (96 k-points, bands at 78 k-points) to 5 s (245 k-points, bands at 4 k-points) on 4 vCPUs (AMD EPYC), summing to 15 s.", "Our DFT code, HSE06 single point with band energies (4 atoms, 245 k-points, bands at 4 k-points): 29 s on 16 vCPUs (AMD EPYC).", "Our DFT code, r²SCAN DFPT Γ-point phonons, permittivity and Born charges with their ground state (4 atoms, 216 k-points, 1,000-point k-mesh for the density and further k-points of its own for the field's response): 54 s on 4 vCPUs (AMD EPYC).", "pydefect, finite-size charge corrections, 13 runs: 2 s each on 4 vCPUs (Intel Xeon), summing to 26 s.", "Its runs, timed or not, include those on the perfect crystal, and any on an element, but not those behind its hull of competing phases."]}}